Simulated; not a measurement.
{"formula": "AgAl2O2(AsO4)", "space_group": "C2/c", "property": "relaxed structure and formation energy", "method": {"name": "r²SCAN", "program": "dft", "known_error": "On oxides and halides in our tests, it missed measured formation enthalpies by 0.07 eV per atom and volumes by 1% on average. Its competing phases and elements may have used any of our builds. Put on one zero, their energies agreed within 0.13 meV per atom in nine of ten, but about one magnetic run in fifty ended in another state."}, "notes": ["A learned potential took the relaxation's first steps, and DFT finished it. No distortion of lower symmetry was looked for, except any that an order of spins or orbitals brings, so the crystal may be unstable against one.", "The hull is built from a list of measured and predicted phases of these elements, in the same method. Most of those were relaxed by a learned potential and then loosely by DFT, which in a few left the potential's cell as it was.", "In our tests the cohesive energies of 22 transition metals missed by 0.4 eV per atom on average, and a compound carries its elements' errors in proportion.", "A label such as O1 counts that element's sites, in the structure's order.", "The formation energy is relative to fcc Ag, fcc Al, black As (not its usual form) and O₂ molecules.", "Our list of phases has no other structure of this formula, so none was compared.", "r²SCAN puts Cu's and Ag's filled d levels too high, so such a compound's gap is typically 0.8 to 1.5 eV too narrow, and can close."], "values": {"formation_energy_eV_per_atom": -2.108, "energy_above_hull_meV_per_atom": 70, "cohesive_energy_eV_per_atom": 5.1, "band_gap_eV": 2.6, "gap_is_direct": false, "least_direct_gap_eV": 2.66, "density_g_per_cm3": 4.39, "volume_Å3_per_atom": 12.59, "magnetic_order": "none", "dimensions_of_bonding": 3, "is_polar": false, "nearest_neighbours_Å": {"As–O": 1.67, "Al–O": 1.77, "Ag–O": 2.4}, "neighbours": {"Ag": "6 O (2 at 2.40, 2 at 2.60 and 2 at 2.62 Å) [2 more O at 3.07 Å]", "Al": "5 O at 1.77 to 1.97 Å [AlO₅ trigonal bipyramid]", "As": "4 O (2 at 1.67 and 2 at 1.69 Å) [AsO₄ tetrahedron, angles 103 to 118°]", "O1": "1 As at 1.67 Å, 1 Al at 1.83 Å (As–O–Al 144°) and 1 Ag at 2.62 Å", "O2": "3 Al (1 at 1.77, 1 at 1.79 and 1 at 1.97 Å)", "O3": "1 As at 1.69 Å, 1 Al at 1.88 Å (As–O–Al 137°) and 2 Ag at 2.40 and 2.60 Å"}, "shortest_distances_of_other_pairs_Å": {"Al–Al": 2.75, "Ag–Al": 3.61, "Ag–Ag": 3.68}, "lowest_mixture_of_other_formulas": [{"formula": "AlAsO4", "space_group": "P3_121", "share_of_atoms": 0.6, "formation_energy_eV_per_atom": -2.175, "structure_is_from": "the Materials Project"}, {"formula": "AgAlO2", "space_group": "P6_3/mmc", "share_of_atoms": 0.4, "formation_energy_eV_per_atom": -2.182, "structure_is_from": "the Materials Project"}], "energy_above_that_mixture_meV_per_atom": 70}, "structure": {"cell": {"a": 8.638, "b": 11.005, "c": 5.808, "beta": 114.14}, "sites": [["Ag", "4e", 0, 0.1026, 0.25], ["Al", "8f", 0.1266, 0.426, 0.1594], ["As", "4e", 0, 0.8036, 0.25], ["O", "8f", 0.0926, 0.2744, 0.0193], ["O", "8f", 0.1196, 0.4504, 0.4594], ["O", "8f", 0.1376, 0.1006, 0.7024]], "relaxed_in": "r²SCAN", "before_relaxation": {"source": "a calculated one from the Alexandria database", "space_group": "C2/c", "cell": {"a": 8.745, "b": 11.197, "c": 5.87, "beta": 113.91}, "sites": [["Ag", "4e", 0, 0.1016, 0.25], ["Al", "8f", 0.1261, 0.4265, 0.1584], ["As", "4e", 0, 0.8023, 0.25], ["O", "8f", 0.0926, 0.2751, 0.0222], ["O", "8f", 0.1192, 0.4518, 0.4575], ["O", "8f", 0.1382, 0.1012, 0.7012]]}}, "notes_on_the_results": {"notes": ["Through its 6 O, Ag shares edges with 2 Ag and 3 As, and corners with 6 Al. Through its 5 O, Al shares edges with 2 Al, and corners with 3 Ag, 2 Al (Al–O–Al 138°) and 2 As. Through its 4 O, As shares edges with 3 Ag, and corners with 4 Al.", "No moments survive from a start with parallel spins.", "The band gap is indirect, from a point near k = (0, 0.62, 0) to Γ. The least direct gap lies at Γ. Here k is in the reciprocal axes of the conventional cell."]}, "run_times": {"relaxation_and_ground_state": ["The learned potential PET-MAD, first guess at the structure, which DFT may not use (20 atoms): 16 s on 4 vCPUs (AMD EPYC).", "r²SCAN single point (20 atoms, 36 k-points, spin-polarised): 14 s on 4 vCPUs (AMD EPYC).", "r²SCAN single point (20 atoms, 175 k-points): 10 s on 16 vCPUs (AMD EPYC).", "r²SCAN relaxation (20 atoms, 36 k-points, 7 steps): 11 s on 16 vCPUs (AMD EPYC).", "r²SCAN single point with band energies (20 atoms, 36 k-points, bands at 93 k-points): 10 s on 16 vCPUs (AMD EPYC).", "r²SCAN single point with band energies (20 atoms, 36 k-points, bands at 13 k-points): 11 s on 4 vCPUs (AMD EPYC).", "Together these used 11 vCPU-minutes."]}}